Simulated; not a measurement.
{"formula": "Sr7Zr(BO3)6", "space_group": "R-3", "property": "lattice thermal conductivity", "of": {"temperature_K": 300}, "method": {"name": "the phonons' Boltzmann equation with three-phonon, four-phonon and isotope scattering, and wave-like tunnelling between branches, on forces from r²SCAN", "program": "The DFT code, phono3py 4.13 and FourPhonon 1.3, with our own scripts for the force constants", "known_error": "In our test of r²SCAN near 300 K on 7 crystals with such strongly damped phonons, it was typically a factor of 1.4 from the measured value, and mostly too low."}, "notes": ["The crystal is taken as perfectly ordered, and any mixing of its elements on one kind of site, as in a solid solution, would usually lower the conductivity, and greatly if their masses differ widely.", "The conductivity is a mean over directions, for the perfect lattice as it is at 0 K, whether or not that survives to this temperature.", "The force constants were fitted to the forces in 48 randomly displaced supercells, with Born charges found by perturbation theory with r²SCAN.", "The strongest bonds set the cubic forces' share, which says little of a loosely held atom.", "The carriers' medians are weighted by the heat that each mode carries, and that of the free path needn't be the product of the other two. These medians follow whichever modes still carry the heat, so more scattering can raise them.", "Branches are counted from the lowest at each wavevector.", "The phonons' mesh has 135 wavevectors, and a listed mode's share of the heat is that of all its equivalent wavevectors together. The modes nearest Γ also stand for the longer waves that the mesh misses, so their shares, and those of the lowest frequencies, depend on the mesh. The four-phonon rates are sampled at random, so the lifetime and share of a mode that is scattered mostly that way can be far off.", "Tunnelling between branches is in the conductivity, and is left out of the shares of the heat and of the medians.", "The grains' walls are taken to scatter every phonon. The values by axis within one grain have the bulk crystal's tunnelling.", "An element's sites are numbered in the order in which the structure lists them.", "Wavevectors q are in the reciprocal axes of the conventional cell.", "The remaining notes are on the crystal's structure and ground state.", "The gap in r²SCAN is typically 20 to 30% too narrow, by our tests."], "caution": "Some of these results are doubtful; see the notes after them.", "structure": {"cell": {"a": 12.511, "c": 9.448}, "sites": [["Sr", "3a", 0, 0, 0], ["Sr", "18f", 0.0415, 0.4618, 0.3177], ["Zr", "3b", 0, 0, 0.5], ["B", "18f", 0.055, 0.1997, 0.2426], ["O", "18f", 0.0093, 0.7441, 0.7973], ["O", "18f", 0.0423, 0.1575, 0.3837], ["O", "18f", 0.0501, 0.8678, 0.1564]], "relaxed_in": "r²SCAN", "starting_structure": "a calculated one from the Materials Cloud three-dimensional crystals database, as copied in the data set Massive Atomic Diversity"}, "values": {"conductivity_W_per_m_K": 1.1, "conductivity_by_axis_W_per_m_K": {"a": 0.99, "b": 0.99, "c": 1.3}, "isotopically_pure_conductivity_W_per_m_K": 1.1, "conductivity_in_100_nm_grains_W_per_m_K": 1.0, "conductivity_by_axis_within_one_100_nm_grain_W_per_m_K": {"a": 0.91, "b": 0.91, "c": 1.2}, "frequency_below_which_heat_is_carried_in_100_nm_grains_cm-1": {"50%": 46, "90%": 194}, "percent_of_heat_by_the_lowest_three_branches_in_100_nm_grains": 62, "lattice_thermal_diffusivity_mm2_per_s": 0.51, "isochoric_heat_capacity_MJ_per_m3_K": 2.14, "heat_carriers": {"median_free_path_nm": 10, "median_speed_km_per_s": 2.5, "median_lifetime_ps": 4.0, "percent_of_heat_capacity_that_carries_half_the_heat": 0.45}, "frequency_below_which_heat_is_carried_cm-1": {"50%": 37, "90%": 175}, "percent_of_heat_by_frequency_cm-1": {"0 to 50": 59, "50 to 100": 21, "100 to 150": 8, "150 to 200": 4, "200 to 250": 2, "250 to 300": 2, "over 300": 4}, "percent_of_heat_by_branch": {"1": 31, "2": 29, "3": 7, "4": 1, "5": 4, "6": 2, "7 to 96": 25}, "modes_that_carry_the_most_heat": [{"branch": 2, "at": "q = (1/3, 0, 0)", "equivalent_wavevectors": 6, "frequency_cm-1": 33, "speed_km_per_s": 3.1, "lifetime_ps": 9.4, "percent_of_heat": 12.2}, {"branch": 1, "at": "q = (1/3, 0, 0)", "equivalent_wavevectors": 6, "frequency_cm-1": 29, "speed_km_per_s": 2.8, "lifetime_ps": 10.0, "percent_of_heat": 10.5}, {"branch": 2, "at": "q = (0, 0, 1/5)", "equivalent_wavevectors": 2, "frequency_cm-1": 23, "speed_km_per_s": 3.1, "lifetime_ps": 18, "percent_of_heat": 5.4}, {"branch": 1, "at": "q = (0, 0, 1/5)", "equivalent_wavevectors": 2, "frequency_cm-1": 23, "speed_km_per_s": 3.1, "lifetime_ps": 18, "percent_of_heat": 5.4}, {"branch": 1, "at": "q = (0, 1/3, 1/5)", "equivalent_wavevectors": 6, "frequency_cm-1": 33, "speed_km_per_s": 2.5, "lifetime_ps": 7.6, "percent_of_heat": 5.2}, {"branch": 1, "at": "q = (1/3, 0, 1/5)", "equivalent_wavevectors": 6, "frequency_cm-1": 36, "speed_km_per_s": 2.6, "lifetime_ps": 5.8, "percent_of_heat": 4.5}, {"branch": 2, "at": "q = (0, 1/3, 1/5)", "equivalent_wavevectors": 6, "frequency_cm-1": 35, "speed_km_per_s": 2.5, "lifetime_ps": 6.0, "percent_of_heat": 4.2}, {"branch": 2, "at": "q = (1/3, 0, 1/5)", "equivalent_wavevectors": 6, "frequency_cm-1": 39, "speed_km_per_s": 2.7, "lifetime_ps": 4.1, "percent_of_heat": 3.2}], "heat_capacity_weighted_anharmonic_linewidth_percent_of_frequency": 5.2, "cubic_forces_at_classical_thermal_displacements_percent_of_harmonic": 14, "four_phonon_percent_of_heat_carrying_phonons_scattering": 22, "tunnelling_percent_of_conductivity": 42}, "ground_state": {"method": "r²SCAN", "program": "dft", "energy_above_hull_meV_per_atom": 0, "magnetic_order": "none"}, "notes_on_the_results": {"notes": ["The conductivity would be 17% higher without four-phonon scattering, and unchanged in the relaxation-time approximation.", "Our own correction for the longest sound waves, which phono3py's mesh samples poorly, gives 12% of the conductivity.", "Tunnelling isn't calculated again for the mean values without four-phonon scattering, with one isotope of each element and in grains, but is held at 0.46 W/(m K).", "By the fitted force constants, the lowest optical mode at Γ is 57 cm⁻¹, with 63% of its kinetic energy on Sr (63% on Sr2) and 36% on O (19% on O1 and 13% on O3); and the lowest mode of the waves that double the cell, at q = (1/2, 0, 1/2), is 53 cm⁻¹, with 60% of its kinetic energy on Sr (60% on Sr2), 23% on O (13% on O2) and 14% on Zr.", "At 300 K its phonons are strongly damped. Heat then also shifts their frequencies, which is left out, and can change the value by a third or more.", "A separate calculation of its harmonic spectrum, by frozen waves, found no imaginary mode at its own wavevectors."]}, "run_times": {"this_property": ["Drawing of randomly displaced supercells: 4 s on 4 vCPUs (AMD EPYC).", "r²SCAN single point, 52 runs: from 9 s (96 atoms, 2 k-points) to 64 s (160 atoms, 2×2×2 k-mesh) on 16 vCPUs, summing to 18 min.", "r²SCAN DFPT permittivity and Born charges with their ground state (32 atoms, 3×3×3 k-mesh, further k-points of its own for the field's response): 18 s on 16 vCPUs (AMD EPYC).", "phono3py and FourPhonon, phonon Boltzmann transport with three-phonon scattering and randomly sampled four-phonon processes, after a fit of force constants to given forces (32 atoms, 135 three-phonon q-points): 4.8 min on 16 vCPUs (AMD EPYC).", "Together these used 6.3 vCPU-hours."]}}